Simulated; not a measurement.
{"title": "On BaF₂(111), one Ba atom takes 2 PEt₃", "sort": "ligand addition", "process": "A model of a step in thermal atomic layer etching. Materials and reagents are varied systematically, so this pair needn't be a known or workable etch.", "surface": "BaF₂(111). The reacting atom is one of the top Ba atoms, chosen for its low coordination. It starts with 7 F as neighbours, of which no F is terminal.", "notation": "Each energy is that of its equation's right side less the left, so it's negative where energy is released. What isn't in square brackets is a gas. PEt₃ is triethylphosphine.", "series": [{"series": "On fluorides and fluorinated surfaces, a metal atom takes 2 PEt₃", "what_changes": "the surface", "here": "BaF₂(111)"}, {"series": "On the (111) face of a fluorite difluoride, a metal atom takes 2 PEt₃", "what_changes": "the compound", "here": "BaF₂"}, {"series": "On BaF₂(111), one Ba atom takes 2 of a neutral base", "what_changes": "the ligand", "here": "PEt₃"}, {"series": "On BaF₂(111), one Ba atom takes one PEt₃ after another", "what_changes": "their number", "here": 2}], "method": {"slab": "The slab was cut from the crystal, at r²SCAN+rVV10's lattice, as a stoichiometric and nonpolar one whose ending the learned potential PET-MAD chose. Both its sides were relaxed in r²SCAN+rVV10 before its lowest atoms were held. For this record DFT relaxed all but the 18 held atoms of the slab's 81 (Ba₂₇F₅₄), in a periodic cell of 13.07 by 13.07 Å at 60° (1.48 nm²) that is 27.5 Å high.", "dft": "Plane-wave PAW DFT in our DFT code, with a cutoff of 570 eV (around which the plane waves fade out), the Γ point alone, Gaussian smearing of 0.02 eV and a dipole correction. Each gas is one molecule in a box, at the same cutoff. Structures were converged on r²SCAN+rVV10's own forces, to 0.03 eV/Å unless a doubt says otherwise, by our optimiser, in which a learned potential only chooses the next point. Each energy is then a single point with a search for lower electronic states, magnetic ones included. The values in HSE06-D3(BJ), rev-vdW-DF2, RPBE and ωB97M-V are such single points on r²SCAN+rVV10's structures, and not those methods' own minima or saddles. RPBE has no dispersion term, so can put a state that dispersion binds, as it does a large adsorbed molecule, far too high.", "search": "Each changed surface was searched with the potential PET-MAD-S 1.6, learned from r²SCAN without spin, with D3(BJ) added, in 144 to 480 relaxations from random starts, short hot dynamics, ligands placed anew and hops of anions. Only forms in which every ligand is whole and bonded to the reacting atom, and no other metal atom has moved by over 1.6 Å, were counted. Those counts include a deeper search, from new starts and with more moves of anions, for the surface without its Ba atom and 2 F. The vacancy was also searched without the limit on moves, which gained 0.1 eV at most. Molecules' shapes and spins were searched with the learned potential OrbMol-v2. DFT relaxed the lowest one or few of each, and its own lowest is given. A lower form may exist.", "crystal": "The bulk crystal is BaF₂ in the space group Fm-3m, relaxed in r²SCAN+rVV10, with a 6×6×6 mesh of k-points."}, "known_errors": ["This sort of step hasn't been checked against measurements on surfaces.", "A search with twice the effort and another seed led DFT to a form of one of the changed surfaces over 0.1 eV lower in 11 of 46 repeated cases (by up to 1.33 eV). Those repeats were made without any deeper search. On halides, slabs with 1.5 to 2.1 times the atoms changed 12 cases' energies by 0.076 eV on average (2.1% of their mean size), and by at most 0.22. VASP, on the same structures and where it found the same total moments, changed 26 cases' energies by 0.035 eV on average (1.3% of their mean size), and by at most 0.18. A finer k-mesh changed 24 cases' energies by 0.007 eV on average (0.2% of their mean size), and by at most 0.08.", "With two or more ligands on the atom, one search alone can miss a far lower form. ", "Molecules and crystals passed our check of the changes between like cases, against measured or tabulated enthalpies, which include the vibrations that these energies lack. r²SCAN+rVV10's mean errors, with their shares of the enthalpies' mean size, were 0.17 eV (5%) for 19 sublimations of halides, 0.10 eV (9%) for 13 gaseous dimers and adducts, 0.31 eV (33%) for 9 gas reactions that each exchange two to four F for Cl (half of it from InF₃ alone) and 0.33 eV (35%) for 4 reactions that form gaseous acetylacetonates. In the first two groups its values mostly lie above the enthalpies. On r²SCAN+rVV10's structures the four shares were 4, 8, 50 and 52% in HSE06-D3(BJ); 11, 10, 39 and 46% in rev-vdW-DF2; 43, 42, 41 and 53% in RPBE; 4, 5, 35 and 24% in ωB97M-V.", "Energies are electronic ones, extrapolated to no smearing, with no zero-point, thermal or entropy terms and no spin–orbit coupling. They hold for this slab and coverage, and the slab's size wasn't varied for this case.", "These are differences between minima. No barrier was calculated, nor any decomposition of the ligands, and each gas is the one written molecule, though some would condense or form larger ones."], "values": [{"quantity": "energy for the atom to leave as its plain halide", "definition": "[the starting surface] → [the surface without its Ba atom and 2 F] + BaF₂", "eV": {"r²SCAN+rVV10": 5.99, "HSE06-D3(BJ)": 5.87, "rev-vdW-DF2": 5.5, "RPBE": 4.29, "ωB97M-V": 6.19}, "agreement": "The 4 methods with dispersion agree on the sign, and span 0.69 eV, or 12% of r²SCAN+rVV10's value. RPBE, without dispersion, has the same sign as r²SCAN+rVV10."}, {"quantity": "energy of the whole removal from this site", "definition": "[the starting surface] + 2 PEt₃ → [the surface without its Ba atom and 2 F] + BaF₂(PEt₃)₂", "eV": {"r²SCAN+rVV10": 4.68, "HSE06-D3(BJ)": 4.49, "rev-vdW-DF2": 4.32, "RPBE": 3.81, "ωB97M-V": 4.88}, "agreement": "The 4 methods with dispersion agree on the sign, and span 0.56 eV, or 12% of r²SCAN+rVV10's value. RPBE, without dispersion, has the same sign as r²SCAN+rVV10."}, {"quantity": "energy of the whole removal from the bulk crystal", "definition": "[one Ba atom's share of the bulk crystal] + 2 PEt₃ → BaF₂(PEt₃)₂", "eV": {"r²SCAN+rVV10": 2.74, "HSE06-D3(BJ)": 2.64, "rev-vdW-DF2": 2.51, "RPBE": 2.3, "ωB97M-V": 2.83}, "agreement": "The 4 methods with dispersion agree on the sign, and span 0.32 eV, or 12% of r²SCAN+rVV10's value. RPBE, without dispersion, has the same sign as r²SCAN+rVV10."}], "notes": ["In 144 relaxations, from the site as it was prepared, the potential found no minimum for the Ba atom with 2 PEt₃ on it, or for a state on the way to it. Most often a ligand was no longer bonded to the reacting atom. So the values that need it aren't given."], "states": {"about": "All of these are r²SCAN+rVV10's, unless a key names another method. An atom's number is its place in the cell, and a bonded neighbour is any atom within about 1.3 times the sum of the covalent radii. A slab's gap and edges are those of the whole thin slab at its k-points, surface states and underside included, so they aren't the material's own. Where a molecule has no bound empty level, its LUMO is a state of its box. The dipole is the whole cell's, and is positive where its positive end is on top. Numbers differ from state to state. Positions are those of the reacting atom, its ligands and their bonded neighbours, or of the atoms around a vacancy, with the vacuum along +z.", "each": [{"state": "the starting surface", "formula": "Ba₂₇F₅₄", "bonded_neighbours_Å": {"Ba26": "F46 2.64, F64 2.64, F66 2.64, F72 2.64, F37 2.67, F51 2.67, F59 2.68"}, "bonds_that_tie_it_to_the_surface_Å": {"Ba26": [2.64, 2.64, 2.64, 2.64, 2.67, 2.67, 2.68]}, "bader_charges_e": {"Ba26": 1.72}, "gap_eV": {"r²SCAN+rVV10": 6.94, "HSE06-D3(BJ)": 7.97}, "band_edges_from_the_vacuum_eV": {"r²SCAN+rVV10": {"highest_filled": -7.68, "lowest_empty": -0.74}, "HSE06-D3(BJ)": {"highest_filled": -8.71, "lowest_empty": -0.74}}, "dipole_e_Å": 0.0, "positions_Å": "Ba26 4.36 7.55 13.90; F37 2.18 8.80 12.99; F46 4.36 7.55 11.26; F51 6.54 8.80 12.99; F59 4.36 5.03 12.99; F64 4.36 10.06 14.69; F66 2.18 6.29 14.70; F72 6.53 6.29 14.69"}, {"state": "the surface with 1 PEt₃ on its Ba atom", "formula": "Ba₂₇PC₆H₁₅F₅₄", "other_starts_relaxed_by_dft_lie_higher_by_eV": [0.0, 0.01, 0.01], "bonded_neighbours_Å": {"Ba26": "F64 2.64, F46 2.65, F66 2.66, F72 2.66, F51 2.67, F59 2.69, F37 2.70"}, "bonds_that_tie_it_to_the_surface_Å": {"Ba26": [2.64, 2.65, 2.66, 2.66, 2.67, 2.69, 2.7]}, "ligands'_bonds_to_metal_atoms_Å": ["PEt₃: P82–Ba20 3.80, P82–Ba26 3.86, P82–Ba27 3.79"], "rise_from_its_starting_place_Å": 0.03, "bader_charges_e": {"Ba26": 1.71, "P82": 1.53, "sum over the ligands": 0.04}, "gap_eV": {"r²SCAN+rVV10": 4.77, "HSE06-D3(BJ)": 5.17}, "dipole_e_Å": 0.31}, {"state": "PEt₃", "formula": "PC₆H₁₅", "other_starts_relaxed_by_dft_lie_higher_by_eV": [0.1], "bader_charges_e": {"P1": 1.51}}, {"state": "the surface without its Ba atom and 2 F", "formula": "Ba₂₆F₅₂", "other_starts_relaxed_by_dft_lie_higher_by_eV": [0.3, 0.53], "bonded_neighbours_Å": {"F36": "Ba22 2.51, Ba24 2.61, Ba5 2.62", "F50": "Ba20 2.52, Ba26 2.61, Ba12 2.62", "F58": "Ba25 2.57, Ba19 2.57, Ba16 2.67", "F45": "Ba16 2.54, Ba5 2.54, Ba12 2.54", "F62": "Ba24 2.49, Ba26 2.49", "Ba22": "F36 2.51, F52 2.56, F28 2.57, F65 2.59, F43 2.64, F67 2.64", "Ba20": "F50 2.52, F52 2.55, F51 2.57, F64 2.59, F69 2.64, F67 2.64", "Ba25": "F56 2.52, F61 2.56, F58 2.57, F63 2.59, F66 2.63, F43 2.64"}, "gap_eV": {"r²SCAN+rVV10": 5.94, "HSE06-D3(BJ)": 6.9}, "dipole_e_Å": 0.22, "positions_Å": "Ba20 8.79 7.68 13.81; Ba22 13.00 7.68 13.81; Ba25 15.29 3.61 13.82; F36 15.06 8.87 12.99; F45 17.43 7.53 10.93; F50 6.73 8.87 12.99; F58 17.43 4.80 13.03; F62 17.43 10.73 15.13"}, {"state": "BaF₂(PEt₃)₂", "formula": "BaP₂C₁₂H₃₀F₂", "other_starts_relaxed_by_dft_lie_higher_by_eV": [0.06], "bonded_neighbours_Å": {"Ba1": "F2 2.27, F3 2.28, P4 3.40, P26 3.49"}, "bader_charges_e": {"Ba1": 1.59, "F2": -0.83, "F3": -0.83, "P4": 1.5, "P26": 1.48}, "homo_lumo_gap_eV": {"r²SCAN+rVV10": 4.84, "HSE06-D3(BJ)": 5.2}, "positions_Å": "Ba1 12.05 8.98 12.74; F2 11.64 10.93 13.82; F3 14.15 8.54 11.95; P4 12.46 10.39 9.67; C5 13.93 9.50 9.03; C6 13.58 8.12 8.48; C7 11.50 10.79 8.13; C8 12.27 11.41 6.96; C9 13.19 12.03 10.10; C10 13.88 12.01 11.46; H11 14.59 9.38 9.89; H12 14.44 10.11 8.28; H13 14.48 7.61 8.12; H14 13.15 7.50 9.26; H15 12.88 8.17 7.65; H16 11.02 9.86 7.81; H17 10.69 11.45 8.44; H18 12.75 12.34 7.25; H19 11.59 11.62 6.13; H20 13.04 10.73 6.59; H21 13.89 12.33 9.31; H22 12.37 12.76 10.10; H23 13.15 11.89 12.27; H24 14.60 11.20 11.53; H25 14.40 12.95 11.64; P26 8.76 8.95 11.57; C27 8.62 8.86 9.73; C28 9.44 7.74 9.10; C29 8.17 10.67 11.90; C30 9.23 11.74 11.63; C31 7.27 8.01 12.13; C32 7.29 6.53 11.76; H33 7.56 8.78 9.46; H34 8.97 9.83 9.35; H35 9.15 6.76 9.47; H36 10.50 7.88 9.32; H37 9.33 7.74 8.01; H38 7.27 10.84 11.31; H39 7.88 10.69 12.95; H40 8.80 12.73 11.78; H41 9.60 11.69 10.61; H42 10.08 11.63 12.31; H43 6.38 8.49 11.71; H44 7.21 8.13 13.21; H45 6.43 6.01 12.21; H46 8.20 6.04 12.12; H47 7.23 6.38 10.69"}, {"state": "BaF₂", "formula": "BaF₂", "bonded_neighbours_Å": {"Ba1": "F3 2.21, F2 2.21"}, "bader_charges_e": {"Ba1": 1.63, "F3": -0.81}}]}, "run_times": ["r²SCAN+rVV10 relaxation in our DFT code, with the learned potential PET-MAD choosing the steps, 11 runs (78 to 103 atoms): 27 to 67 s each on 16 vCPUs (AMD EPYC).", "r²SCAN+rVV10 single point in our DFT code, with a search for lower electronic states, 11 runs (78 to 103 atoms): 38 to 65 s each on 16 vCPUs (AMD EPYC).", "search for low forms with the learned potential PET-MAD and D3(BJ), 6 runs (78 to 103 atoms): 840 to 1,567 s each on 16 vCPUs (AMD EPYC, Intel Xeon).", "search for low forms with the learned potential PET-MAD and D3(BJ) (81 atoms): 1,353 s on 32 vCPUs (AMD EPYC).", "rev-vdW-DF2 single point in our DFT code, with a search for lower electronic states, 4 runs (78 to 103 atoms): 28 to 47 s each on 16 vCPUs (AMD EPYC).", "RPBE single point in our DFT code, with a search for lower electronic states, 4 runs (78 to 103 atoms): 19 to 30 s each on 16 vCPUs (AMD EPYC).", "HSE06-D3(BJ) single point in our DFT code, with a search for lower electronic states, 3 runs (78 to 103 atoms): 11 to 14 s each on one H200.", "ωB97M-V single point in our DFT code, with a search for lower electronic states, 4 runs (78 to 103 atoms): 24 to 33 s each on one H200.", "search for a molecule's low forms with the learned potential OrbMol-v2, 3 runs (3 to 47 atoms): 9 to 210 s each on 8 vCPUs (AMD EPYC, Intel Xeon).", "r²SCAN+rVV10 relaxation of a molecule in our DFT code, with the learned potential OrbMol-v2 choosing the steps, 5 runs (3 to 47 atoms): 15 to 63 s each on 16 vCPUs (AMD EPYC).", "r²SCAN+rVV10 single point of a molecule in our DFT code, with a search for lower electronic states, 3 runs (3 to 22 atoms): 32 to 63 s each on 8 vCPUs (AMD EPYC).", "rev-vdW-DF2 single point of a molecule in our DFT code, with a search for lower electronic states, 2 runs (3 to 22 atoms): 19 to 40 s each on 8 vCPUs (AMD EPYC).", "RPBE single point of a molecule in our DFT code, with a search for lower electronic states, 2 runs (3 to 22 atoms): 9 to 18 s each on 8 vCPUs (AMD EPYC).", "HSE06-D3(BJ) single point of a molecule in our DFT code, with a search for lower electronic states, 2 runs (22 to 47 atoms): 15 s each on one H200.", "ωB97M-V single point of a molecule in our DFT code, with a search for lower electronic states, 2 runs (22 to 47 atoms): 21 to 31 s each on one H200.", "HSE06-D3(BJ) single point in our DFT code, with a search for lower electronic states (78 atoms): 15 s on one H100.", "r²SCAN+rVV10 single point of a molecule in our DFT code, with a search for lower electronic states, 2 runs (47 atoms): 60 to 68 s each on 16 vCPUs (AMD EPYC).", "rev-vdW-DF2 single point of a molecule in our DFT code, with a search for lower electronic states (47 atoms): 40 s on 16 vCPUs (AMD EPYC).", "RPBE single point of a molecule in our DFT code, with a search for lower electronic states (47 atoms): 28 s on 16 vCPUs (AMD EPYC).", "HSE06-D3(BJ) single point of a molecule in our DFT code, with a search for lower electronic states (3 atoms): 23 s on 8 vCPUs (AMD EPYC).", "ωB97M-V single point of a molecule in our DFT code, with a search for lower electronic states (3 atoms): 58 s on 8 vCPUs (AMD EPYC).", "r²SCAN+rVV10 single point of the bulk crystal in our DFT code, with a search for lower electronic states (3 atoms): 4 s on 16 vCPUs (AMD EPYC).", "rev-vdW-DF2 single point of the bulk crystal in our DFT code, with a search for lower electronic states (3 atoms): 3 s on 16 vCPUs (AMD EPYC).", "RPBE single point of the bulk crystal in our DFT code, with a search for lower electronic states (3 atoms): 4 s on 16 vCPUs (AMD EPYC).", "HSE06-D3(BJ) single point of the bulk crystal in our DFT code, with a search for lower electronic states (3 atoms): 32 s on 16 vCPUs (AMD EPYC).", "ωB97M-V single point of the bulk crystal in our DFT code, with a search for lower electronic states (3 atoms): 19 s on one H200."]}